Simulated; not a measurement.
{"formula": "LaY0.625In0.375O3", "space_group": "Pnma", "property": "random alloy", "of": {"alloy": "LaY1-xInxO3", "x": 0.375}, "method": {"name": "r²SCAN on a special quasirandom cell of 120 atoms, at 0 K and without the entropy of mixing; the gap is HSE06's without spin–orbit coupling, self-consistent on one k-point, plus what a dense mesh adds in the end members, and with degenerate band edges averaged", "program": "The DFT code, and icet 4.0 for the arrangement", "known_error": "In our tests on crystals other than halides to which it gave 4 to 6 eV, HSE06 missed 14 measured band gaps by 0.4 eV on average, nearly always too narrow, and 28 edges of absorption by as much, either way."}, "notes": ["The distances are means over each shared site's 6 nearest atoms.", "Coordinates of k are in the reciprocal axes of the conventional cell."], "structure": {"cell": {"a": 6.04, "b": 8.426, "c": 5.826}, "sites": [["La", "4c", 0.0512, 0.25, 0.4846], [{"Y": 0.625, "In": 0.375}, "4a", 0, 0, 0], ["O", "4c", 0.4459, 0.25, 0.6235], ["O", "8d", 0.1955, 0.5654, 0.6935]], "relaxed_in": "r²SCAN", "starting_structure": "one between the relaxed LaYO3 and LaInO3, both begun in the structure of LaYO3, which is a calculated one from the Materials Project"}, "values": {"band_gap_eV": 5.45, "band_gap_with_spin_orbit_eV": 5.45, "gap_type": null, "bowing_at_this_x_eV": null, "end_members_gaps_in_this_structure_eV": {"LaYO3": 6.33, "LaInO3": 4.31}, "mixing_energy_meV_per_atom": 4.5, "interaction_parameter_eV_per_shared_site": 0.097, "formation_energy_eV_per_atom": -3.396, "density_g_per_cm3": 6.4, "volume_Å3_per_atom": 14.82, "volume_above_vegards_law_percent": 0.0, "mean_nearest_neighbour_distances_Å": {"Y–O": 2.25, "In–O": 2.19}}, "ground_state": {"method": "r²SCAN", "program": "dft", "energy_above_hull_meV_per_atom": 14}, "notes_on_the_results": {"notes": ["The valence top has only 35% of its weight at zone-boundary point k = (0, 0.5, 0.5), unlike an end member's, so the gap counts as neither direct nor indirect. It may be narrower in a larger cell.", "The bowing has no value, since a band edge is unlike the end members'. Taken as they stand, the gaps would give 1.46 eV.", "That figure is of the gap from zone-boundary point k = (0, 0.5, 0.5) to Γ, which is 6.51 eV in LaYO3 and 4.59 in LaInO3.", "Among measured and predicted phases the hull is of LaInO3 (Pnma), La2O3 (P-3m1) and Y2O3 (Ia-3), and lies 9 meV per atom below the end members in this structure, from which the mixing energy is taken.", "The structure is the supercell's average, in LaYO3's symmetry, and the atoms lie up to 0.14 Å from its sites. A learned potential took the relaxation's first steps, and DFT finished it.", "The formation energy is relative to double hcp La, tetragonal In, hcp Y (ferromagnetic in r²SCAN, unlike the real metal; the moments lower that metal by about 40 meV per Y atom) and O₂ molecules."]}, "run_times": {"this_property": ["r²SCAN single point, 2 runs (20 atoms): 12 s (36 k-points, spin-polarised) and 16 s (144 k-points) on 4 vCPUs (Intel Xeon 6975P-C).", "r²SCAN relaxation (20 atoms, 36 k-points, 6 steps): 36 s on 4 vCPUs (Intel Xeon Platinum 8259CL).", "r²SCAN single point with band energies, 3 runs (20 atoms, 36 k-points): from 12 s (bands at 15 k-points) to 22 s (bands at 36 k-points) on 4 vCPUs, summing to 54 s.", "The learned potential PET-MAD, first guess at the structure, which DFT may not use (20 atoms): 12 s on 4 vCPUs (AMD EPYC).", "r²SCAN single point, 5 runs (20 atoms): from 19 s (48 k-points) to 35 s (150 k-points) on 4 vCPUs (Intel Xeon), summing to 2.1 min.", "r²SCAN relaxation, 3 runs (20 atoms): from 15 s (24 k-points, 2 steps) to 25 s (24 k-points, 6 steps) on 4 vCPUs (Intel Xeon), summing to 63 s.", "r²SCAN relaxation (120 atoms, 2×2×2 k-mesh, 5 steps): 83 s on 16 vCPUs (AMD EPYC).", "r²SCAN single point with band energies, 2 runs: 12 s (20 atoms, 36 k-points, bands at 72 k-points) and 89 s (120 atoms, 1 k-point, bands at 9 k-points) on 16 vCPUs (Intel Xeon).", "r²SCAN single point with band energies, 3 runs (20 atoms): from 9 s (6 k-points, bands at 5 k-points) to 15 s (36 k-points, bands at 4 k-points) on 4 vCPUs (Intel Xeon), summing to 34 s.", "The learned potential PET-MAD, relaxations of the shaken end members, with the choice of their supercell (120 atoms): 64 s on 4 vCPUs (AMD EPYC).", "HSE06 single point with band energies, 4 runs (20 atoms, bands at 5 k-points): from 28 s (24 k-points) to 63 s (6 k-points) on 16 vCPUs (Intel Xeon), summing to 2.6 min.", "icet and the learned potential PET-MAD, search for a special quasirandom structure, and its relaxation to start DFT from (120 atoms): 73 s on 4 vCPUs (AMD EPYC).", "r²SCAN+SOC single point with band energies, 2 runs (20 atoms, 6 k-points, bands at 5 k-points): 13 to 15 s each on 16 vCPUs (Intel Xeon).", "HSE06 single point with unfolded bands (120 atoms, 1 k-point, bands at 5 k-points): 67 min on 16 vCPUs (Intel Xeon).", "Together these used 20 vCPU-hours.", "Its runs, timed or not, include those on its pure end members."]}}